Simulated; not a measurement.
{"material": "amorphous SiO₂/largely crystalline HfO₂ with an oxide layer of 50% Li and 50% Sr", "family": "dipole layers between amorphous silica and largely crystalline hafnia", "design": {"dopant": "Sr", "codopant": "Li", "share": 50}, "added_cations_1e14_per_cm2": {"Li": 3.63, "Sr": 3.63}, "method": "Learned potentials made this structure. NEP89 quenched the two films, and PET-MAD relaxed them, and then, with every mass set to 25 u, melted the middle of the stack at 5000 K, held it at 3200 K for 4.5 ps, cooled it to 1400 K in 9 ps and then to 100 K, and relaxed it. r²SCAN at 500 eV (PAW, Γ point, dipole correction) then relaxed it for up to 12 steps, towards 0.12 eV/Å. Atoms tagged 0 stayed where the potentials put them, and those tagged 2 moved as one body. The undoped stacks' and crystalline oxides' values were calculated beforehand in the DFT code, with the same PAW files. A threshold shift is the vacuum step of a blank, which is the same stack with a layer of HfO₂, less this stack's.", "check_against_measurements": "This method missed its check: for six elements, differences between mean shifts were 0.32 V off, where 0.25 was allowed and predicting no change gives 0.44. That supports a large change's direction, and not its size. The other quantities are unchecked. No measured shift was compared for Li. Measured with Sr alone, in other stacks: the most negative of five caps of unknown dose (Kirsch et al., Applied Physics Letters, 2008), whose shifts were 0.25 to 0.6 V in size (Sivasubramani et al., VLSI Symposium 2007).", "limits": "There is no silicon channel, gate metal or fixed charge, and the layer was put at the interface by hand. The potentials have no explicit long-range electrostatics. PET-MAD's energies favour large dipoles more than r²SCAN's do, so it probably exaggerates differences between layers. The slab's free faces can set its gap. The melt's height is fixed by an assumed volume for each oxide, which the added thickness mostly repeats.", "note": "This is one small glass. Its step scatters from glass to glass by 0.6 to 1.2 V, depending on the layer, so only the mean of many is a prediction. A state's shares are as the DFT code divides it among the atoms, and another division would give other shares.", "zero_of_the_shifts": "The blank only adds HfO₂ to HfO₂, which should shift nothing, yet its vacuum step lies 0.26 ± 0.05 V from that of the stack with no layer, for an unknown cause. So the zero of these shifts is unsure by about that much, and those from the blank were mostly more negative than the measured ones.", "threshold_shift_of_all_cells_V": {"mean": -0.884, "standard_error": 0.082, "cells": 128, "mean_from_the_stack_with_no_layer": -0.619}, "r2SCAN": {"vacuum_step_hafnia_less_silica_eV": -0.875, "slab_gap_eV": 4.368, "highest_filled_state_shares": {"O": 0.95, "Si": 0.04, "Hf": 0.01, "Sr": 0.0, "Li": 0.01}, "lowest_empty_state_shares": {"O": 0.4, "Si": 0.0, "Hf": 0.59, "Sr": 0.0, "Li": 0.0}, "threshold_shift_V": -0.355, "largest_force_left_eV_per_angstrom": 0.071, "dopants": {"Li": {"effective_coordination_number": 3.22, "oxygen_bond_angstrom": 1.909, "share_of_its_oxygens_on_Si": 0.69, "share_of_its_oxygens_on_Hf": 0.46}, "Sr": {"effective_coordination_number": 5.59, "oxygen_bond_angstrom": 2.553, "share_of_its_oxygens_on_Si": 0.43, "share_of_its_oxygens_on_Hf": 0.76}}, "Si_O_Si_bridges": 41, "oxygens_on_one_Si": 14, "O_O_bonds": 0}, "structure_from_the_learned_potentials": {"cell_angstrom": [10.5, 10.5, 28.0], "elements": "O Si O O Si Si O O O O O Si O Si O Si O O Si O O O O Si Si O Si O Si O Si O O O Si Si O O Si O O O Si O Si O Si Si Si O O O Si Si O O O Si O O O O O O O Si O O O O O O O O O Hf Hf O O O O O O O O Hf O O O O O O O Hf O O O O O O Hf Hf O O O O Hf O Hf Hf O O O Hf Hf O O O O Hf O O O Hf O Hf O O O Hf Hf Hf O Hf O Hf O Hf Hf Hf Hf O O Hf Sr Li Sr O O O O Sr Li Li Sr Li O O", "tags": "10000011001001100010110110111100101010111001000100110000111000100000101021221112222212211222121221111221111112211112122111212222222222111122111111111111111111", "positions_angstrom": [[8.527, 9.463, 9.477], [5.124, 1.172, 6.059], [5.323, 3.706, 8.397], [8.865, 1.651, 5.762], [7.66, 2.62, 6.281], [10.136, 1.412, 6.732], [6.6, 0.894, 14.227], [3.696, 0.458, 10.178], [8.237, 4.099, 6.028], [4.528, 6.225, 8.403], [0.441, 7.916, 12.015], [8.641, 9.618, 7.889], [7.549, 8.554, 5.037], [3.36, 0.907, 11.703], [2.64, 10.025, 12.319], [0.167, 6.698, 8.423], [8.772, 8.165, 7.187], [3.753, 8.69, 8.864], [2.853, 9.967, 9.24], [9.89, 0.076, 7.61], [7.682, 3.229, 12.27], [4.668, 1.282, 12.53], [0.75, 8.021, 7.627], [9.625, 7.077, 11.362], [1.188, 9.426, 11.789], [2.434, 0.303, 7.922], [7.346, 8.882, 10.503], [8.195, 7.813, 11.406], [2.288, 3.831, 10.884], [3.432, 4.267, 9.821], [5.025, 7.752, 8.447], [9.002, 6.321, 5.218], [6.193, 1.897, 10.136], [10.246, 2.674, 7.76], [9.029, 3.987, 11.776], [6.013, 2.256, 8.594], [0.14, 10.418, 12.479], [3.163, 4.462, 6.999], [10.193, 2.853, 9.428], [1.058, 3.583, 9.881], [6.914, 10.089, 11.453], [3.552, 1.296, 5.678], [1.809, 5.321, 6.697], [8.586, 9.577, 14.319], [9.44, 5.14, 6.247], [1.423, 5.681, 8.25], [2.34, 0.419, 6.313], [0.031, 3.265, 14.256], [8.935, 7.883, 5.578], [7.305, 10.165, 7.164], [1.469, 9.532, 10.126], [10.281, 3.254, 12.591], [4.047, 4.688, 8.391], [1.264, 8.144, 6.078], [5.156, 1.198, 7.697], [0.493, 4.634, 5.977], [6.21, 8.128, 9.573], [7.019, 9.821, 14.772], [9.095, 3.878, 10.146], [9.471, 5.82, 7.724], [0.996, 1.225, 5.907], [10.416, 8.448, 5.174], [9.39, 5.636, 12.1], [2.024, 6.709, 5.831], [6.22, 2.295, 5.569], [6.49, 9.203, 6.116], [7.465, 2.416, 7.885], [5.609, 8.139, 6.971], [10.159, 7.018, 9.865], [2.268, 9.375, 5.79], [10.063, 1.465, 10.166], [5.518, 10.246, 5.381], [4.429, 5.002, 22.913], [3.086, 5.535, 18.235], [6.913, 10.25, 21.145], [8.388, 3.251, 22.532], [1.434, 6.783, 18.587], [5.96, 8.669, 14.469], [0.323, 1.679, 14.715], [1.663, 3.247, 21.146], [4.431, 8.499, 22.91], [6.91, 3.252, 21.15], [9.635, 3.259, 20.945], [4.431, 1.5, 22.91], [3.103, 8.088, 18.482], [5.798, 5.002, 21.44], [4.388, 10.253, 20.953], [8.329, 3.732, 18.186], [1.0, 6.282, 16.78], [1.663, 6.747, 21.149], [1.989, 1.495, 22.96], [9.683, 1.503, 22.898], [0.464, 5.097, 19.333], [0.55, 4.998, 21.432], [0.038, 0.065, 16.679], [7.243, 8.502, 22.961], [1.988, 4.995, 22.962], [0.803, 3.202, 17.187], [6.11, 2.736, 16.741], [5.813, 1.36, 19.312], [3.747, 9.932, 18.935], [0.553, 8.497, 21.429], [4.384, 6.753, 20.954], [2.427, 2.254, 11.61], [0.496, 8.493, 19.26], [4.84, 3.555, 14.204], [10.47, 10.083, 14.577], [5.809, 4.965, 19.248], [6.804, 10.144, 18.276], [0.553, 1.497, 21.429], [7.244, 1.5, 22.96], [8.356, 8.926, 18.665], [8.314, 1.037, 18.394], [9.909, 10.224, 18.648], [2.378, 4.755, 16.415], [1.989, 8.499, 22.96], [1.418, 4.031, 14.632], [6.912, 6.75, 21.15], [1.666, 10.248, 21.144], [6.578, 1.481, 12.022], [5.622, 8.566, 19.332], [3.349, 2.939, 16.548], [9.682, 5.003, 22.906], [1.823, 1.5, 16.537], [9.683, 8.499, 22.901], [8.389, 6.749, 22.533], [4.383, 3.256, 20.955], [9.636, 6.752, 20.944], [7.241, 5.0, 22.963], [3.134, 3.246, 22.539], [8.389, 10.249, 22.53], [5.8, 1.5, 21.438], [9.639, 10.251, 20.944], [3.135, 10.247, 22.536], [0.264, 1.505, 19.358], [10.139, 3.337, 18.804], [2.336, 0.485, 18.127], [4.768, 6.682, 18.627], [3.135, 6.747, 22.539], [5.801, 8.501, 21.438], [6.491, 3.16, 18.619], [7.23, 10.176, 16.352], [4.864, 10.161, 17.394], [4.807, 2.028, 15.299], [5.747, 5.792, 14.836], [10.339, 10.381, 9.555], [8.374, 1.966, 16.041], [9.231, 3.862, 14.911], [3.171, 0.752, 15.238], [3.308, 5.899, 15.105], [2.249, 4.872, 12.072], [3.755, 8.75, 15.575], [0.403, 1.657, 11.789], [3.13, 4.099, 13.542], [1.188, 6.367, 13.846], [8.465, 7.292, 19.529], [1.289, 8.713, 14.6], [5.441, 6.849, 16.89]]}, "structure_after_r2SCAN": {"cell_angstrom": [10.5, 10.5, 28.0], "elements": "O Si O O Si Si O O O O O Si O Si O Si O O Si O O O O Si Si O Si O Si O Si O O O Si Si O O Si O O O Si O Si O Si Si Si O O O Si Si O O O Si O O O O O O O Si O O O O O O O O O Hf Hf O O O O O O O O Hf O O O O O O O Hf O O O O O O Hf Hf O O O O Hf O Hf Hf O O O Hf Hf O O O O Hf O O O Hf O Hf O O O Hf Hf Hf O Hf O Hf O Hf Hf Hf Hf O O Hf Sr Li Sr O O O O Sr Li Li Sr Li O O", "tags": "10000011001001100010110110111100101010111001000100110000111000100000101021221112222212211222121221111221111112211112122111212222222222111122111111111111111111", "positions_angstrom": [[8.522, 9.456, 9.473], [5.124, 1.172, 6.059], [5.323, 3.706, 8.397], [8.865, 1.651, 5.762], [7.66, 2.62, 6.281], [10.136, 1.412, 6.732], [6.679, 0.85, 14.119], [3.694, 0.458, 10.174], [8.237, 4.099, 6.028], [4.528, 6.225, 8.403], [0.432, 7.897, 12.0], [8.641, 9.618, 7.889], [7.549, 8.554, 5.037], [3.351, 0.905, 11.696], [2.636, 10.021, 12.309], [0.167, 6.698, 8.423], [8.772, 8.165, 7.187], [3.753, 8.69, 8.864], [2.853, 9.965, 9.239], [9.89, 0.076, 7.61], [7.692, 3.225, 12.239], [4.666, 1.268, 12.519], [0.75, 8.021, 7.627], [9.618, 7.07, 11.352], [1.199, 9.399, 11.775], [2.434, 0.303, 7.922], [7.34, 8.876, 10.494], [8.18, 7.794, 11.388], [2.274, 3.827, 10.868], [3.434, 4.268, 9.82], [5.025, 7.752, 8.447], [9.002, 6.321, 5.218], [6.178, 1.89, 10.127], [10.246, 2.674, 7.76], [9.035, 3.984, 11.745], [6.013, 2.256, 8.594], [0.12, 10.401, 12.391], [3.163, 4.462, 6.999], [10.182, 2.855, 9.417], [1.068, 3.554, 9.842], [6.911, 10.089, 11.432], [3.552, 1.296, 5.678], [1.809, 5.321, 6.697], [8.6, 9.44, 14.167], [9.44, 5.14, 6.247], [1.423, 5.681, 8.25], [2.34, 0.419, 6.313], [0.079, 3.229, 14.164], [8.935, 7.883, 5.578], [7.305, 10.165, 7.164], [1.479, 9.509, 10.113], [10.305, 3.24, 12.508], [4.047, 4.688, 8.391], [1.264, 8.144, 6.078], [5.156, 1.198, 7.697], [0.493, 4.634, 5.977], [6.199, 8.118, 9.578], [7.056, 9.762, 14.645], [9.105, 3.905, 10.113], [9.471, 5.82, 7.724], [0.996, 1.225, 5.907], [10.416, 8.448, 5.174], [9.381, 5.628, 12.086], [2.024, 6.709, 5.831], [6.22, 2.295, 5.569], [6.49, 9.203, 6.116], [7.465, 2.416, 7.885], [5.609, 8.139, 6.971], [10.141, 7.023, 9.853], [2.268, 9.375, 5.79], [10.011, 1.47, 10.146], [5.518, 10.246, 5.381], [4.45, 4.947, 22.754], [3.115, 5.485, 18.113], [6.934, 10.196, 20.986], [8.409, 3.196, 22.373], [1.468, 6.743, 18.445], [5.961, 8.645, 14.342], [0.332, 1.638, 14.594], [1.684, 3.193, 20.987], [4.452, 8.445, 22.75], [6.931, 3.197, 20.991], [9.656, 3.205, 20.786], [4.452, 1.446, 22.751], [3.14, 8.042, 18.323], [5.819, 4.947, 21.281], [4.409, 10.198, 20.794], [8.367, 3.652, 18.038], [1.042, 6.244, 16.635], [1.684, 6.693, 20.99], [2.01, 1.441, 22.801], [9.704, 1.448, 22.739], [0.492, 5.053, 19.176], [0.57, 4.944, 21.272], [0.027, 0.041, 16.54], [7.264, 8.448, 22.802], [2.009, 4.941, 22.802], [0.863, 3.168, 17.059], [6.137, 2.649, 16.63], [5.815, 1.297, 19.163], [3.783, 9.89, 18.774], [0.574, 8.442, 21.27], [4.405, 6.698, 20.795], [2.426, 2.256, 11.59], [0.528, 8.447, 19.098], [4.913, 3.546, 14.086], [10.446, 10.039, 14.484], [5.848, 4.911, 19.09], [6.836, 10.08, 18.129], [0.574, 1.442, 21.27], [7.264, 1.445, 22.801], [8.385, 8.867, 18.521], [8.323, 0.982, 18.277], [9.933, 10.175, 18.514], [2.432, 4.704, 16.309], [2.01, 8.444, 22.801], [1.475, 3.964, 14.535], [6.933, 6.696, 20.991], [1.686, 10.194, 20.984], [6.576, 1.48, 12.01], [5.645, 8.517, 19.172], [3.396, 2.892, 16.424], [9.702, 4.949, 22.747], [1.848, 1.456, 16.396], [9.704, 8.445, 22.742], [8.41, 6.694, 22.374], [4.404, 3.202, 20.796], [9.657, 6.697, 20.785], [7.262, 4.946, 22.804], [3.155, 3.192, 22.38], [8.41, 10.195, 22.371], [5.821, 1.446, 21.279], [9.66, 10.197, 20.785], [3.156, 10.192, 22.377], [0.301, 1.458, 19.198], [10.182, 3.294, 18.663], [2.347, 0.386, 17.948], [4.798, 6.631, 18.483], [3.156, 6.692, 22.38], [5.822, 8.447, 21.279], [6.529, 3.093, 18.497], [7.3, 10.119, 16.214], [4.898, 10.118, 17.233], [4.82, 2.013, 15.176], [5.79, 5.831, 14.653], [10.32, 10.367, 9.595], [8.399, 1.959, 15.936], [9.296, 3.867, 14.821], [3.196, 0.725, 15.103], [3.327, 5.835, 14.955], [2.197, 4.897, 12.027], [3.753, 8.717, 15.439], [0.408, 1.637, 11.74], [3.196, 4.252, 13.503], [1.097, 6.337, 13.877], [8.489, 7.226, 19.36], [1.284, 8.696, 14.498], [5.452, 6.79, 16.741]]}, "run_times": ["melt and quench of 2 cells with the learned potential PET-MAD, 64 runs (158 atoms): 2,682 to 5,552 s each on 4 vCPUs (AMD EPYC, Intel Xeon).", "r²SCAN relaxation, 128 runs (158 atoms): 75 to 1,528 s each on 16 vCPUs (AMD EPYC, Intel Xeon).", "HSE06 single point, 4 runs (158 atoms): 374 to 922 s each on 16 vCPUs (AMD EPYC, Intel Xeon)."]}